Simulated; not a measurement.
{"formula": "La3Cu3Bi4", "space_group": "I-43d", "property": "point defect", "of": {"defect": "interstitial H"}, "method": {"name": "HSE06 supercell at one k-point, with the atoms held where r²SCAN+rVV10 left them after a search in PBEsol, and corrected for its size", "program": "VASP 6.6.1, with our DFT code for the band gap and the permittivities, our DFT code for the step to the valence-band top, and pydefect 0.10.1 for the correction", "known_error": "Hydrogen's levels were 0.09 eV from measured ones on average in eight semiconductors. Any check of this hybrid's levels against measurement, here or in the notes, used r²SCAN's step from the supercell's highest filled level to the valence-band top. None was repeated with the hybrid's own step, which is used here. That step is calculated in our DFT code, and is taken to be the same in VASP."}, "notes": ["Charges from +1 to −1 were calculated, in a supercell of 60 atoms whose images lie 10.0 Å apart. There, at one mean-value k-point, away from Γ, VASP relaxed eleven defect structures with PBEsol, and then, with r²SCAN+rVV10, the best at each charge that the defect held. A relaxation stops, often at its first step in the second functional, once it is predicted to gain under 4 meV more in the first or 8 meV in the second, and that gain is counted. One that runs out of steps may have up to 50 meV left. The size correction (after Kumagai and Oba) uses a static permittivity of 28, from our DFT code's perturbation theory with r²SCAN. That functional gives this crystal a direct gap of only 0.49 eV, so the permittivity is a rough one, from a coarse k-mesh that avoids the points of high symmetry.", "Only its likeliest places were calculated, so a lower one may have been missed. Only the nearest neighbours are listed, so longer bonds may be left out.", "The remaining notes are on the crystal's structure and ground state.", "The ground state's band edges weren't searched for again with spin–orbit coupling, so its gap with that may be too wide. The ground state's two gaps alone don't show whether spin–orbit coupling has inverted the bands.", "With spin–orbit coupling a gap in r²SCAN+rVV10 is usually too narrow, unless the bands are inverted, so it needn't be nearer the real one than the gap without."], "caution": "Some of these results are doubtful; see the notes after them.", "structure": {"cell": {"a": 10.024}, "sites": [["La", "12a", 0.375, 0, 0.25], ["Cu", "12b", 0.875, 0, 0.25], ["Bi", "16c", 0.0805, 0.0805, 0.0805]], "relaxed_in": "r²SCAN+rVV10", "starting_structure": "a calculated one from the Materials Project"}, "values": {"host_band_gap_eV": 0.54, "stable_charges": [1, -1], "further_charges_may_be_stable": true, "transition_levels": [{"charges": "+1/-1", "above_valence_band_eV": 0.44, "below_conduction_band_eV": 0.1}]}, "ground_state": {"method": "r²SCAN+rVV10", "program": "our DFT code", "energy_above_hull_meV_per_atom": 8, "magnetic_order": "none"}, "notes_on_the_results": {"notes": ["VASP then ran HSE06 on three of the defect's structures and on the perfect cell, with the atoms held. Those are the states that were stable in r²SCAN or might become so, and the hybrid hasn't tested any other charge. The valence-band top is the perfect cell's highest level, moved by HSE06's own step from its k-point to the true top, and the gap of 0.5 eV is HSE06's by our DFT code. These values leave out spin–orbit coupling, which narrows the ground state's gap by 0.21 eV. The step from the perfect cell's highest filled level to the valence-band top is 0.19 eV, by two HSE06 runs in our DFT code on r²SCAN+rVV10's structures: the perfect supercell at its one k-point, and the crystal's own cell on a k-mesh. Having only one k-point shifts that level, usually downwards through the exact exchange, and counting the step from it cancels that error.", "As the Fermi level rises through the gap, the defect's charge goes from +1 to −1. (+1/−1) lies 0.44 eV above the valence-band top and 0.10 eV below the conduction-band bottom. It takes more than one electron at once, but there the charge 0 lies 0.03 eV higher, so near that a negative U isn't shown.", "Counting from the valence-band top, the study from r²SCAN+rVV10's energies, in the same gap, has (+1/−1) at 0.49 eV.", "At a charge of +1, it has 1 Cu at 1.55 Å. At a charge of −1, it has 1 Cu at 1.61 Å and 2 La at 2.27 Å.", "Much of the conduction-band bottom lies on La, whose 4f levels r²SCAN+rVV10 misplaces, so the defect's levels are less sure than usual.", "The level (+1/−1) lies so near the conduction-band bottom that the charge −1 may not be stable.", "The remaining notes are on the crystal's structure and ground state.", "In r²SCAN+rVV10, a gap as narrow as this crystal's is often half the real one, or less."]}, "run_times": {"this_property": ["Our DFT code, r²SCAN single point, 2 runs (20 atoms): 20 s (3×3×3 k-mesh) and 39 s (5×5×5 k-mesh) on 4 vCPUs (AMD EPYC).", "Our DFT code, r²SCAN single point with band energies (20 atoms, 4×4×4 k-mesh, bands at 20 k-points): 22 s on 16 vCPUs (AMD EPYC).", "Our DFT code, r²SCAN single point with band energies, 2 runs (20 atoms): 52 s (4×4×4 k-mesh, bands at 9 k-points) and 57 s (32 k-points, bands at 4 k-points) on 4 vCPUs.", "Our DFT code, HSE06 single point with band energies (20 atoms, 3×3×3 k-mesh, bands at 1 k-point): 3.3 min on 16 vCPUs (AMD EPYC).", "Our DFT code, r²SCAN DFPT permittivity and Born charges with their ground state (20 atoms, 3×3×3 k-mesh): 76 s on one H100 GPU.", "Our DFT code, r²SCAN DFPT Γ-point phonons with their ground state (20 atoms, 3×3×3 k-mesh): 2.3 min on one H100 GPU.", "pydefect, finite-size charge corrections, 13 runs: 2 to 3 s each on 4 vCPUs (AMD EPYC), summing to 31 s.", "Our DFT code, HSE06 single point of the perfect supercell for the step to the valence-band top (60 atoms, 1 k-point): 28 s on 16 vCPUs (Intel Xeon).", "Our DFT code, HSE06 single point with band edges for the step to the valence-band top (20 atoms, 64 k-points): 50 s on 16 vCPUs (Intel Xeon).", "Its runs, timed or not, include those on the perfect crystal, and the semilocal search for the defect's structures."]}}